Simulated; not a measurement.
{"formula": "AgPuBr4", "space_group": "C2/m", "property": "refractive index and optical absorption", "method": {"name": "r²SCAN+rVV10 by independent particles, moved to HSE06's gap, without excitons, local fields, phonons or spin–orbit coupling", "program": "dft", "known_error": "We have no test on magnets, and in our tests on 54 other crystals with direct gaps over 1.2 eV, it missed the refractive index measured below the gap by 3% on average."}, "notes": ["Spin–orbit coupling, which is left out, splits a partly filled f shell, and may change the gap and this spectrum markedly.", "The onsets share the error of HSE06's gap. We have no test on such magnets, and in our tests on four magnetic dioxides of actinides HSE06 missed the measured gap by 0.3 eV on average.", "The remaining notes are on the crystal's structure and ground state.", "A partly filled 5f shell has several states in r²SCAN, and a calculation can end in one that is up to 0.1 eV per atom above the lowest, with another gap and another ranking of the magnetic orders.", "r²SCAN puts the filled 5f levels of plutonium too high and the empty ones too low, so the real gap may be much wider than r²SCAN's, as it was by 1.5 to 2 eV in our tests of three dioxides.", "With spin–orbit coupling a gap in r²SCAN+rVV10 is usually too narrow, so it needn't be nearer the real one than the gap without.", "r²SCAN+rVV10 can choose the wrong magnetic order, or give one to a crystal that really has none."], "caution": "Some of these results are doubtful; see the notes after them.", "values": {"refractive_index_at_long_wavelengths": 1.94, "electronic_permittivity": 3.76, "refractive_index_at_589_nm": 1.99, "refractive_index_at_589_nm_by_polarisation": {"along a": 1.93, "along b": 2.01, "nearly perpendicular to the ab plane": 2.01}, "birefringence_at_long_wavelengths": 0.076, "birefringence_at_589_nm": 0.088, "abbe_number": 26, "onset_of_direct_absorption_at_1_per_μm_eV": 3.2, "onset_above_band_gap_eV": 0.4, "onset_of_direct_absorption_at_10_per_μm_eV": 5.18, "direct_absorption_at_589_nm_per_μm": 0, "efficiency_of_an_ideal_solar_cell_0.5_μm_thick_by_direct_absorption_percent": 2.9}, "structure": {"cell": {"a": 14.168, "b": 4.269, "c": 6.853, "beta": 116.26}, "sites": [["Ag", "2a", 0, 0, 0], ["Pu", "2d", 0, 0.5, 0.5], ["Br", "4i", 0.1335, 0, 0.4763], ["Br", "4i", 0.3764, 0, 0.0435]], "relaxed_in": "r²SCAN+rVV10", "starting_structure": "a calculated one from the Alexandria database"}, "ground_state": {"method": "r²SCAN+rVV10", "program": "dft", "energy_above_hull_meV_per_atom": 46, "magnetic_order": "antiferromagnetic"}, "notes_on_the_results": {"notes": ["Every transition is moved up by 1.79 eV, which makes the least direct gap 2.82 eV, as in HSE06. That is also its band gap, to within 0.02 eV.", "The transition across r²SCAN+rVV10's least direct gap is forbidden or nearly so: its Kane energy 2|p|²/m is under 0.01 eV. No transition at that point up to 3.0 eV higher has a mean Kane energy of 1 eV.", "Direct absorption that is under 1 per μm, but can still matter in a thick piece, begins at the least direct gap of 2.82 eV.", "Some polarisation reaches 1 per μm at 2.99 eV, and at 3.61 eV all of them do, a spread of 0.61 eV. The first polarisation lies at 52° from a and the last at 51° from b, 78° apart. In between, the strongest absorption falls back to 0.76 per μm, at 3.30 eV.", "Up to 10 eV, the mean ε₂, smoothed by 0.1 eV, has peaks of 0.27 at 3.9 eV, 3.0 at 5.4 eV and 5.1 at 9.0 eV.", "Sunlight (AM1.5G) offers 3.1 mA/cm² above the band gap of 2.80 eV, of which a film 500 nm thick on a mirror, with no reflection at its front, absorbs 1.3. With only the radiative loss of a perfect absorber with that gap, a film's efficiency would be 2.9%. That is as uncertain as the absorption near the edge.", "The shift exceeds the gap that it corrects, so the strength of the absorption near the edge is uncertain. Where that absorption is strong, the index is uncertain too, even at long wavelengths. In a magnet one shift for all transitions is crude, and those within an ion's own shell, which colour many such crystals, are missing. Its magnetic order, with its orbitals, has less symmetry than the given structure, and so adds to any difference between polarisations. Domains, or warmth, would average that part out. Local fields would lower the index and the absorption most for light polarised perpendicular to its layers. In our tests on four layered semiconductors, that index less the one within the layers was 0.2 to 0.6 too high, so a large birefringence may be half the real one, and a small one many times too small or of the wrong sign. With Pu, spin–orbit coupling could lower the edge by anything from almost nothing to about 1.2 eV, and no value from this spectrum is corrected for that. If p, d or f levels of Pu form a band edge, spin–orbit coupling mixes them, which can brighten a weak or forbidden transition, though not one that parity forbids, and can shrink the spread between polarisations. r²SCAN+rVV10 misplaces the f levels of Pu, so the transitions from or to them are unreliable.", "The remaining notes are on the crystal's structure and ground state.", "The ground state's moments on plutonium are the spins alone, without the orbital moments that spin–orbit coupling brings. The real moments on plutonium, and their order, may be quite different, or they may vanish."]}, "run_times": {"this_property": ["HSE06 single point with band energies, 2 runs (12 atoms, 3×3×3 k-mesh, bands at 8 k-points, spin-polarised): 11 to 14 min each on 16 vCPUs (Intel Xeon).", "PBEsol+U single point, 2 runs (12 atoms, 8 k-points, spin-polarised): 19 s to 1.7 min each on 4 vCPUs (Intel Xeon).", "PBEsol+U search for the lowest filling of the orbitals (12 atoms, 8 k-points, spin-polarised, light settings): 2.6 min on 4 vCPUs (Intel Xeon).", "r²SCAN+rVV10 single point with independent-particle optics, 2 runs (12 atoms, 96 k-points, spin-polarised): 4.3 min (1 k-point for the optics, 44 empty bands) and 9.7 min (89 empty bands, k·p interpolation between the k-points) on 16 vCPUs.", "Together these used 11 vCPU-hours."]}}